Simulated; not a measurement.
{"series": "Sb through openings in monolayer 1T-PtS₂", "what_changes": "the opening", "about": "These values are gathered from the members' own records, and the series may have further members that aren't given here. A pair of members is compared in the methods that have both. The methods disagree on it if two put it in opposite orders, each by more than any stated margin, and it's otherwise too close to tell if one is within that margin. Signs are counted likewise. A percentage is null where the mean size is within the margin. Agreement between methods doesn't show that they're right.", "quantities": [{"quantity": "the barrier for one neutral atom to pass through, from where it lands on the upper face (0 where it falls into the opening; a low one can hide a deep trap, as it leaves out the energy to get away), in eV", "methods_and_checks": ["Plane-wave PAW DFT in our DFT code, on a neutral, free-standing sheet. r²SCAN+rVV10 (in TaS₂ and NbS₂, rev-vdW-DF2) relaxed the minima and paths, which the learned potential PET-MAD-S 1.6 proposed, and the other functionals are single points at its structures. The barriers are unchecked, as we found no measured one for a metal's passage through a known opening. Against related measurements, mostly on supported sheets or bulk crystals, r²SCAN+rVV10 missed two of our marks. Taking a top under the free atom's energy plus 0.3 eV as passable, it gave 4 of 5 reported outcomes (3 of them inferred with DFT's help), but not the only one that was blocked, Au at bilayer silica. For K on graphene it gave a binding 46% (0.46 eV) stronger, and a height just over 7% lower, than those on graphite, against marks of 25% and 7%. It met our marks on 6 bond lengths in graphene's holes (1.2% off on average; 4 are EXAFS fits of N-doped carbon powders) and on adatoms' sites and magnetism (5 of 6 right, but not Co's site). The search can miss a lower path or minimum. A second one, with other random starts and twice the effort, moved 5 of 58 random cases' barriers by over 0.1 eV: one down by 0.4 eV (53%), and four up by 8 to 14%. Another learned potential led DFT to a barrier over 0.1 eV lower in 2 of 27 (by 4 to 5%), and to such a deeper minimum in 1 of 28 (by 7% of its binding). Cells about twice as large moved 10 barriers by 0.05 eV on average (1.5% of their mean, but 45% of the smallest), and their binding energies by up to 7%, though the cases that depend most on the k-mesh weren't among them. In 4 cases VASP, on the same structures, differed by up to 0.02 eV in the barrier (at most 8%) and up to 0.13 eV in the binding energy (29% of that one)."], "members": [{"member": "no defect", "note": "The finer k-mesh moved r²SCAN+rVV10's binding energy from 1.14 to 0.94 eV, so it probably depends on the cell's size too.", "r²SCAN+rVV10": 3.01, "HSE06+rVV10": 3.06, "rev-vdW-DF2": 2.87, "RPBE": 2.84}, {"member": "one S vacancy in the upper face", "note": "The finer k-mesh moved r²SCAN+rVV10's binding energy from 3.23 to 3.52 eV, so it probably depends on the cell's size too. The finer k-mesh moved r²SCAN+rVV10's barrier from 2.77 to 3.13 eV, so it probably depends on the cell's size too.", "r²SCAN+rVV10": 3.13, "HSE06+rVV10": 3.24, "rev-vdW-DF2": 2.84, "RPBE": 2.66}, {"member": "two S vacancies, one in each face and as close as they can be", "note": "In r²SCAN+rVV10 the opening holds the atom 3.0 eV more tightly than the perfect sheet does, so getting away costs more than passing. The finer k-mesh moved r²SCAN+rVV10's binding energy from 3.64 to 3.91 eV, so it probably depends on the cell's size too. ", "r²SCAN+rVV10": 1.74, "HSE06+rVV10": 1.73, "rev-vdW-DF2": 1.73, "RPBE": 1.65}], "agreement": {"margin": 0.1, "all methods": {"on_each_member's_sign": {"disagree": 0}, "on_each_pair's_order": {"agree": 2, "disagree": 1}}, "HSE06+rVV10 against r²SCAN+rVV10": {"on_each_member's_sign": {"disagree": 0}, "on_each_pair's_order": {"disagree": 0}, "mean_difference": 0.05, "mean_absolute_difference_as_percent_of_the_mean_size": 2.2, "mean_absolute_difference_in_changes_between_members_as_percent_of_their_mean_size": 8.6}, "rev-vdW-DF2 against r²SCAN+rVV10": {"on_each_member's_sign": {"disagree": 0}, "on_each_pair's_order": {"agree": 2, "disagree": 0, "too_close_to_tell": 1}, "mean_difference": -0.147, "mean_absolute_difference_as_percent_of_the_mean_size": 5.6, "mean_absolute_difference_in_changes_between_members_as_percent_of_their_mean_size": 20.1}, "RPBE against r²SCAN+rVV10": {"on_each_member's_sign": {"disagree": 0}, "on_each_pair's_order": {"agree": 2, "disagree": 1}, "mean_difference": -0.243, "mean_absolute_difference_as_percent_of_the_mean_size": 9.3, "mean_absolute_difference_in_changes_between_members_as_percent_of_their_mean_size": 27.3}}}, {"quantity": "the atom's binding energy in the deepest minimum that was found at the opening with the sheet's atoms in their places, from the free atom (positive where it binds), in eV", "methods_and_checks": ["Plane-wave PAW DFT in our DFT code, on a neutral, free-standing sheet. r²SCAN+rVV10 (in TaS₂ and NbS₂, rev-vdW-DF2) relaxed the minima and paths, which the learned potential PET-MAD-S 1.6 proposed, and the other functionals are single points at its structures. The barriers are unchecked, as we found no measured one for a metal's passage through a known opening. Against related measurements, mostly on supported sheets or bulk crystals, r²SCAN+rVV10 missed two of our marks. Taking a top under the free atom's energy plus 0.3 eV as passable, it gave 4 of 5 reported outcomes (3 of them inferred with DFT's help), but not the only one that was blocked, Au at bilayer silica. For K on graphene it gave a binding 46% (0.46 eV) stronger, and a height just over 7% lower, than those on graphite, against marks of 25% and 7%. It met our marks on 6 bond lengths in graphene's holes (1.2% off on average; 4 are EXAFS fits of N-doped carbon powders) and on adatoms' sites and magnetism (5 of 6 right, but not Co's site). The search can miss a lower path or minimum. A second one, with other random starts and twice the effort, moved 5 of 58 random cases' barriers by over 0.1 eV: one down by 0.4 eV (53%), and four up by 8 to 14%. Another learned potential led DFT to a barrier over 0.1 eV lower in 2 of 27 (by 4 to 5%), and to such a deeper minimum in 1 of 28 (by 7% of its binding). Cells about twice as large moved 10 barriers by 0.05 eV on average (1.5% of their mean, but 45% of the smallest), and their binding energies by up to 7%, though the cases that depend most on the k-mesh weren't among them. In 4 cases VASP, on the same structures, differed by up to 0.02 eV in the barrier (at most 8%) and up to 0.13 eV in the binding energy (29% of that one)."], "members": [{"member": "no defect", "note": "The finer k-mesh moved r²SCAN+rVV10's binding energy from 1.14 to 0.94 eV, so it probably depends on the cell's size too.", "r²SCAN+rVV10": 0.94, "HSE06+rVV10": 1.09, "rev-vdW-DF2": 1.13, "RPBE": 0.27}, {"member": "one S vacancy in the upper face", "note": "The finer k-mesh moved r²SCAN+rVV10's binding energy from 3.23 to 3.52 eV, so it probably depends on the cell's size too. The finer k-mesh moved r²SCAN+rVV10's barrier from 2.77 to 3.13 eV, so it probably depends on the cell's size too.", "r²SCAN+rVV10": 3.52, "HSE06+rVV10": 3.79, "rev-vdW-DF2": 3.44, "RPBE": 2.42}, {"member": "two S vacancies, one in each face and as close as they can be", "note": "The finer k-mesh moved r²SCAN+rVV10's binding energy from 3.64 to 3.91 eV, so it probably depends on the cell's size too. ", "r²SCAN+rVV10": 3.91, "HSE06+rVV10": 4.21, "rev-vdW-DF2": 3.78, "RPBE": 2.8}], "agreement": {"margin": 0.1, "all methods": {"on_each_member's_sign": {"disagree": 0}, "on_each_pair's_order": {"disagree": 0}}, "HSE06+rVV10 against r²SCAN+rVV10": {"on_each_member's_sign": {"disagree": 0}, "on_each_pair's_order": {"disagree": 0}, "mean_difference": 0.24, "mean_absolute_difference_as_percent_of_the_mean_size": 8.6, "mean_absolute_difference_in_changes_between_members_as_percent_of_their_mean_size": 5.1}, "rev-vdW-DF2 against r²SCAN+rVV10": {"on_each_member's_sign": {"disagree": 0}, "on_each_pair's_order": {"disagree": 0}, "mean_difference": -0.00667, "mean_absolute_difference_as_percent_of_the_mean_size": 4.8, "mean_absolute_difference_in_changes_between_members_as_percent_of_their_mean_size": 10.8}, "RPBE against r²SCAN+rVV10": {"on_each_member's_sign": {"disagree": 0}, "on_each_pair's_order": {"disagree": 0}, "mean_difference": -0.96, "mean_absolute_difference_as_percent_of_the_mean_size": 34.4, "mean_absolute_difference_in_changes_between_members_as_percent_of_their_mean_size": 14.8}}}]}